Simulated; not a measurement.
{"reaction": "GeMe3(Me-amd) → GeMe2(Me-amd) + Me", "what": "Loss of Me from (N,N'-dimethylacetamidinato)trimethylgermane as a radical, in the gas", "ligands": {"Me": "methyl", "Me-amd": "N,N'-dimethylacetamidinato"}, "about": "Each species is calculated as one uncharged molecule in vacuum, in its lowest form found, whatever its form in a real solid, liquid or vapour. Molecules are chosen to fill series, and some have never been made.", "series": ["Loss of Me from MMe3(Me-amd) as a radical, in the gas", "Loss of Me from GeMe3Z as a radical, in the gas"], "method": {"program": "The DFT code, in Gaussian basis sets, with all electrons and scalar relativity (X2C).", "structures": "Shapes, conformers and spins were searched with the learned potential OrbMol-v2. The lowest few of each spin were then relaxed in PBE0-D3(BJ), which also gave the harmonic vibrations. That used x2c-TZVPPall on C and H, and the energies' basis on other atoms.", "energies": "Single points on those structures, each with a search for lower electronic states, in x2c-TZVPPall (quadruple zeta from K on) with added diffuse functions, and with no counterpoise correction. Open shells are unrestricted, and so is a singlet where that lowers it. Each species has the spin that is lowest in ωB97M-V, which is the main method. ωB97M(2) is a double hybrid.", "CCSD(T)": "On restricted Hartree–Fock orbitals, in x2c-TZVPPall, plus MP2's change on going to x2c-QZVPPall with added diffuse functions. Hf to Hg instead have cc-pwCVTZ-PP and cc-pwCVQZ-PP, with core potentials. The valence is correlated, with any shells just under it, and the rest is frozen. It isn't extrapolated to a complete basis.", "thermal_terms": "An ideal gas at 1 bar, of rigid rotors with PBE0-D3(BJ)'s unscaled harmonic vibrations. The entropy of modes under about 100 cm⁻¹ is damped by Grimme's formula. Only one conformer counts, so entropies and free energies of floppy molecules are rough. All the methods share these terms, and the spin–orbit shift.", "charges_and_bond_orders": "Intrinsic charges and spin populations come from the DFT code's own form of intrinsic atomic orbitals, and bond orders are Wiberg–Mayer indices in similar orbitals.", "spin_orbit_coupling": "Only degenerate radicals' first-order lowering is counted, from their PBE0 orbitals, or for a free atom from the DFT code's built-in PBE atom."}, "check_against_measurements": "On 36 measured main-group bond enthalpies (nearly all to H, halogens or alkyls, and none of them to Ga or In), ωB97M-V is off by a mean of 10 kJ/mol (3.1%), and passes the marks that were set beforehand. Its changes between like molecules are 18% off, and 40 of the 40 clear ones have the right sign. The other methods' mean errors are PBE0-D3(BJ) 4.7% on 39, r²SCAN-D4 5.4% on 39, ωB97M(2) 3.3%, CCSD(T) 3.3% on 38. Cases that the two ωB97M functionals were probably fitted to don't count for those.", "check_of_the_search": "Of 139 random reactions that were searched again, with 2.5 times the effort and other random starts, 0 of 263 species and 2 of 32 saddles came out over 4 kJ/mol lower. The largest fall in a barrier was 41 kJ/mol (13%). The reaction enthalpies moved by a mean of 0.1 kJ/mol (0.04%). That leaves out 1 whose repeat hadn't ended.", "products_less_reactants": {"enthalpy_at_298_K_kJ_per_mol": {"ωB97M-V": 334.5, "PBE0-D3(BJ)": 323.9, "r²SCAN-D4": 304.6, "ωB97M(2)": 340.8, "CCSD(T)": 337.3}, "agreement": "The 5 values agree on its sign. They span 36 kJ/mol, or 11% of ωB97M-V's.", "its_parts_kJ_per_mol": {"ωB97M-V electronic energy": 350.5, "spin–orbit shift": 0.0, "PBE0-D3(BJ) zero-point energy": -21.4, "heating to 298 K": 5.3}, "PBE0-D3(BJ)_entropy_at_298_K_J_per_mol_K": 172, "ωB97M-V_Gibbs_energy_at_1_bar_kJ_per_mol": {"298 K": 283, "500 K": 248, "700 K": 213}, "D3(BJ)_dispersion's_part_of_PBE0's_value_kJ_per_mol": 10.7}, "the_broken_bond_in_PBE0-D3(BJ)": {"ligand": "Me", "distances_Å": {"Ge–C": 1.956}, "bond_order": 0.89, "relaxed_force_constant_N_per_m": 249, "ligand's_intrinsic_charge_e": -0.27, "ligand's_Bader_charge_e": -0.42, "electronic_energy_to_part_the_unrelaxed_fragments_kJ_per_mol": 382, "their_relaxation_afterwards_kJ_per_mol": {"the rest": -7, "the ligand": -35}}, "ceilings_on_the_rate": {"method": "A rough ceiling, as no path was searched: the equilibrium constant, times the rate at which the two products would rejoin if every collision of hard spheres 5 Å across did so, and at most kT/h. A barrier to rejoining, a change of spin or the need to line up makes the real rate lower, perhaps by powers of ten. It's the forward rate alone, in the high-pressure limit, so a small molecule at a reactor's pressure can be far slower, and a surface far faster. The rates aren't checked against measurements, and an error of 10 kJ/mol changes one 8-fold at 300 °C. The methods share their entropies, whose error can be tenfold too, and isn't in the spread.", "200 °C": {"log10_of_the_rate_per_s": {"ωB97M-V": -17.9, "PBE0-D3(BJ)": -16.7, "r²SCAN-D4": -14.6, "ωB97M(2)": -18.6, "CCSD(T)": -18.2}, "spread_across_methods_in_powers_of_ten": 4.0, "in_ωB97M-V": {"set_by": "the products' parting", "ΔH_kJ_per_mol": 335, "log10_of_the_prefactor_of_exp(−ΔH/RT)_per_s": 19.1}}, "300 °C": {"log10_of_the_rate_per_s": {"ωB97M-V": -11.5, "PBE0-D3(BJ)": -10.5, "r²SCAN-D4": -8.7, "ωB97M(2)": -12.0, "CCSD(T)": -11.7}, "spread_across_methods_in_powers_of_ten": 3.3, "in_ωB97M-V": {"set_by": "the products' parting", "ΔH_kJ_per_mol": 334, "log10_of_the_prefactor_of_exp(−ΔH/RT)_per_s": 19.0}}, "400 °C": {"log10_of_the_rate_per_s": {"ωB97M-V": -7.0, "PBE0-D3(BJ)": -6.1, "r²SCAN-D4": -4.6, "ωB97M(2)": -7.5, "CCSD(T)": -7.2}, "spread_across_methods_in_powers_of_ten": 2.8, "in_ωB97M-V": {"set_by": "the products' parting", "ΔH_kJ_per_mol": 334, "log10_of_the_prefactor_of_exp(−ΔH/RT)_per_s": 18.9}}}, "species": [{"species": "GeMe3(Me-amd)", "name": "(N,N'-dimethylacetamidinato)trimethylgermane", "formula": "C7H18GeN2", "spin": "singlet", "starts_relaxed": {"by the learned potential": 32, "by DFT, until clearly higher": 2}, "in_PBE0-D3(BJ)": {"bonds_to_the_centre": [{"ligand": "Me", "count": 2, "distances_Å": {"Ge–C": 1.942}, "bond_order": 0.9, "relaxed_force_constant_N_per_m": 262, "ligand's_intrinsic_charge_e": -0.24}, {"ligand": "Me", "count": 1, "distances_Å": {"Ge–C": 1.956}, "bond_order": 0.89, "relaxed_force_constant_N_per_m": 249, "ligand's_intrinsic_charge_e": -0.27}, {"ligand": "Me-amd", "count": 1, "binds": "by 1 of its 2 possible donor atoms", "distances_Å": {"Ge–N": [1.885, 2.808]}, "sum_of_those_bonds'_orders": 0.8, "relaxed_force_constant_N_per_m": 282, "ligand's_intrinsic_charge_e": -0.37}], "angles_degrees": {"C–Ge–C": [108, 114], "C–Ge–N": [104, 111]}, "centre's_charge_e": {"intrinsic": 1.12, "Bader": 1.77}, "dipole_moment_D": 1.77, "highest_filled_level_eV": -5.78, "orbital_gap_eV": 5.48, "zero_point_energy_kJ_per_mol": 634.2, "entropy_at_298_K_J_per_mol_K": 524, "strongest_harmonic_infrared_bands_[cm⁻¹,km/mol]": [[840, 197], [1418, 207], [1708, 337], [2984, 114], [3003, 85]], "atoms_Å": "Ge 0.000 0.000 0.000; C 1.631 -1.041 -0.167; H 1.814 -1.273 -1.213; H 2.472 -0.477 0.240; H 1.536 -1.973 0.392; C -0.153 0.602 1.855; H 0.705 1.241 2.074; H -0.138 -0.231 2.559; H -1.058 1.189 2.021; C -0.057 1.562 -1.151; H -1.057 1.998 -1.134; H 0.654 2.310 -0.795; H 0.187 1.278 -2.172; C -2.471 -1.395 0.769; N -1.519 -1.084 -0.267; C -1.628 -1.632 -1.514; C -2.816 -2.513 -1.778; N -0.712 -1.344 -2.361; C -0.761 -1.857 -3.702; H -2.253 -0.796 1.651; H -3.500 -1.165 0.472; H -2.439 -2.447 1.076; H -3.743 -1.940 -1.706; H -2.879 -3.316 -1.042; H -2.764 -2.955 -2.769; H -1.659 -1.546 -4.253; H -0.711 -2.953 -3.747; H 0.099 -1.479 -4.257"}}, {"species": "GeMe2(Me-amd)", "name": "(N,N'-dimethylacetamidinato)dimethylgermanium", "formula": "C6H15GeN2", "spin": "doublet", "⟨S²⟩_in_ωB97M-V": 0.752, "starts_relaxed": {"by the learned potential": 32, "by DFT, until clearly higher": 3}, "in_PBE0-D3(BJ)": {"bonds_to_the_centre": [{"ligand": "Me", "count": 1, "distances_Å": {"Ge–C": 1.961}, "bond_order": 0.93, "relaxed_force_constant_N_per_m": 233, "ligand's_intrinsic_charge_e": -0.23}, {"ligand": "Me", "count": 1, "distances_Å": {"Ge–C": 1.978}, "bond_order": 0.9, "relaxed_force_constant_N_per_m": 215, "ligand's_intrinsic_charge_e": -0.26}, {"ligand": "Me-amd", "count": 1, "binds": "by 1 of its 2 possible donor atoms", "distances_Å": {"Ge–N": [1.892, 2.694]}, "sum_of_those_bonds'_orders": 0.92, "relaxed_force_constant_N_per_m": 251, "ligand's_intrinsic_charge_e": -0.31}], "angles_degrees": {"C–Ge–C": [108], "C–Ge–N": [104, 108]}, "centre's_charge_e": {"intrinsic": 0.8, "Bader": 1.31}, "centre's_intrinsic_spin_population": 0.75, "dipole_moment_D": 2.22, "highest_filled_level_eV": -4.91, "orbital_gap_eV": 3.08, "zero_point_energy_kJ_per_mol": 534.6, "entropy_at_298_K_J_per_mol_K": 501, "strongest_harmonic_infrared_bands_[cm⁻¹,km/mol]": [[836, 88], [1419, 192], [1702, 304], [2987, 117], [3006, 83]], "atoms_Å": "Ge 0.000 0.000 0.000; C 1.140 1.315 -0.903; H 0.616 2.265 -0.974; H 1.396 0.961 -1.902; H 2.059 1.443 -0.326; C 1.029 -1.679 0.183; H 1.994 -1.493 0.663; H 0.479 -2.425 0.757; H 1.213 -2.078 -0.815; C 0.238 -0.080 2.966; N -0.259 0.573 1.784; C -1.129 1.623 1.854; C -1.404 2.221 3.201; N -1.635 2.008 0.742; C -2.513 3.141 0.664; H -0.561 -0.475 3.603; H 0.866 -0.920 2.674; H 0.857 0.586 3.579; H -2.037 3.101 3.119; H -1.906 1.495 3.845; H -0.475 2.504 3.699; H -3.434 3.008 1.246; H -2.812 3.285 -0.375; H -2.042 4.075 0.997"}}, {"species": "Me", "name": "methyl radical", "formula": "CH3", "smiles": "[CH3]", "spin": "doublet", "⟨S²⟩_in_ωB97M-V": 0.753}], "run_times": ["search over shapes, conformers and spins, with the learned potential OrbMol-v2, 3 runs (4 to 28 atoms): 14 to 432 s each on 4 vCPUs (AMD EPYC).", "PBE0-D3(BJ) relaxations and vibrations, in the DFT code (28 atoms): 256 s on 16 vCPUs (AMD EPYC).", "single points in four functionals, with PBE0's charges and bond orders, in the DFT code (28 atoms): 162 s on 16 vCPUs (AMD EPYC).", "PBE0-D3(BJ) relaxations and vibrations, in the DFT code (24 atoms): 484 s on 8 vCPUs (AMD EPYC).", "single points in four functionals, with PBE0's charges and bond orders, in the DFT code (24 atoms): 157 s on 8 vCPUs (AMD EPYC).", "PBE0-D3(BJ) relaxations and vibrations, in the DFT code (4 atoms): 14 s on 4 vCPUs (Intel Xeon).", "single points in four functionals, with PBE0's charges and bond orders, in the DFT code (4 atoms): 15 s on 4 vCPUs (AMD EPYC).", "CCSD(T) in a triple-zeta basis, and MP2 in a quadruple-zeta one, in the DFT code, 2 runs (24 to 28 atoms): 41 to 55 s each on one H200.", "CCSD(T) in a triple-zeta basis, and MP2 in a quadruple-zeta one, in the DFT code (4 atoms): 4 s on 4 vCPUs (AMD EPYC).", "PBE0-D3(BJ) single points of the two unrelaxed fragments, in the DFT code (24 atoms): 12 s on 8 vCPUs (AMD EPYC)."]}